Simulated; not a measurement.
{"formula": "La5Sn2Ge", "space_group": "Pbam", "property": "magnetic ordering temperature, exchange couplings and magnons", "method": {"name": "r²SCAN linear response, with a classical Monte Carlo", "program": "The DFT code and UppASD 6.0.2"}, "notes": ["The spins are turned slightly, with all the electrons free to relax, and the energy is mapped on E = −Σ J e·e over pairs of unit vectors, so a positive J favours parallel spins.", "The Curie–Weiss temperature is much rougher than an ordering temperature, and can have the wrong sign where couplings compete.", "A coupling's neighbours are the number of such pairs that an atom of its first site has, on average.", "An element's sites are numbered as they come in the structure.", "The values leave out spin–orbit coupling.", "The remaining notes are on the crystal's structure and ground state.", "r²SCAN can give a metal moments that are too large, or that the real one lacks, and can choose the wrong order."], "caution": "Some of these results are doubtful; see the notes after them.", "structure": {"cell": {"a": 8.533, "b": 13.103, "c": 4.8}, "sites": [["La", "2a", 0, 0, 0], ["La", "4g", 0.1466, 0.2918, 0], ["La", "4h", 0.1986, 0.5687, 0.5], ["Sn", "4h", 0.0768, 0.8286, 0.5], ["Ge", "2c", 0, 0.5, 0]], "relaxed_in": "r²SCAN", "starting_structure": "a calculated one from the Alexandria database"}, "values": {"curie_temperature_K": 305, "mean_field_temperature_K": 424, "curie_weiss_temperature_K": 424, "model_keeps_the_order": true, "magnon_bandwidth_meV": 403, "spin_wave_stiffness_meV_Å2": 823, "exchange_stiffness_pJ_per_m": 3.4, "mean_spins_with_what_they_induce_μB": {"La1": 1.07, "La3": 0.83}, "chief_couplings": [{"pair": "La1–La3", "distance_Å": 3.63, "neighbours": 4, "J_meV": 24.1}, {"pair": "La1–La3", "distance_Å": 6.37, "neighbours": 4, "J_meV": 2.1}, {"pair": "La1–La3", "distance_Å": 6.49, "neighbours": 4, "J_meV": 3.2}, {"pair": "La3–La3", "distance_Å": 3.84, "neighbours": 1, "J_meV": 15.0}, {"pair": "La3–La3", "distance_Å": 4.8, "neighbours": 2, "J_meV": 4.5}, {"pair": "La3–La3", "distance_Å": 5.45, "neighbours": 1, "J_meV": -9.7}, {"pair": "La3–La3", "distance_Å": 6.15, "neighbours": 2, "J_meV": 6.9}, {"pair": "La3–La3", "distance_Å": 6.39, "neighbours": 2, "J_meV": 3.6}]}, "ground_state": {"method": "r²SCAN", "program": "dft", "energy_above_hull_meV_per_atom": 20, "magnetic_order": "ferromagnetic", "kind_of_order_is_decided_in_this_method": false}, "notes_on_the_results": {"notes": ["No d or f shell in it has a moment of over 0.25 μB, so the model takes the atoms with the largest moments for its spins. Such moments needn't act as rigid spins, so its temperatures may be far off.", "In this calculation it is a metal. The moment on La2 (0.41 μB) counts as induced, and not as a spin. Induced moments are by Hirshfeld's partitioning.", "All of one atom's couplings add up to: La1 +133, La3 +95.3 meV. The model fades them out between 12 and 24 Å, and each sum is of the faded ones, though the chief couplings are given whole.", "In the model this order is stable against every small turn, so no spiral, canting or other order lies lower.", "Moments this small change their size as they turn, which the model leaves out, so the temperatures may be wrong by a factor of two or more.", "The magnons are from linear spin-wave theory without anisotropy. Their stiffness is the geometric mean of three principal values that run from 640 to 1000 meV Å². The higher magnons would be broadened by the electrons' spin flips. The model holds these small moments at a fixed size, so its magnons may be far off.", "The response is on a k-mesh of 216 points, with a smearing of 0.1 eV.", "A metal's distant couplings converge slowly. In our test on 142 metals of up to 16 atoms, by the force theorem, a k-mesh 1.5 times as fine, with the couplings faded out by 36 Å, changed the mean-field temperature by a median 1%. It changed those stiffnesses and magnon speeds that we would give as values by a median 3%, and one in ten by over 14%, and it reversed the order's stability against small turns in 9 of the metals.", "The remaining notes are on the crystal's structure and ground state.", "The crystal lies 20 meV per atom above another structure of this formula, one built by analogy with a form of La₅TcSn₂, in space group Pnma.", "The magnetic order is undecided, since the lowest states are too close to rank with confidence."]}, "run_times": {"this_property": ["r²SCAN single point (16 atoms, 30 k-points, spin-polarised, light settings): 40 s on 4 vCPUs (AMD EPYC).", "r²SCAN single point with exchange couplings (16 atoms, 216 k-points, spin-polarised): 22 min on 60 vCPUs (Intel Xeon).", "UppASD, classical Heisenberg Monte Carlo temperature scan with the model's ground state and spin waves (6 spins and 1,968 couplings per cell, supercells of some thousands of spins): 6.9 min on 2 vCPUs (AMD EPYC).", "Together these used 23 vCPU-hours."]}}